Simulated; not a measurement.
{"formula": "Cs3PdS2", "space_group": "R-3c", "property": "band gap", "method": {"name": "HSE06, without phonons or spin–orbit coupling", "program": "dft", "known_error": "In our one test on a magnet of a 4d or 5d metal HSE06's gap was about 2 eV wider than the measured one, and in 44 magnetic insulators of 3d metals it missed by 0.7 eV on average."}, "notes": ["The least direct gap is taken within one spin.", "HSE06's band edges were sought on its k-mesh, at points where the ground state's bands lie at or near their edges, and where its own levels pointed to a narrower gap. So a place that symmetry doesn't fix is usually taken from those bands, and is only rough.", "Coordinates of k are in the reciprocal axes of the conventional cell.", "The remaining notes are on the crystal's structure and ground state.", "r²SCAN+rVV10 can choose the wrong magnetic order, or give one to a crystal that really has none."], "caution": "Some of these results are doubtful; see the notes after them.", "structure": {"cell": {"a": 9.392, "c": 18.284}, "sites": [["Cs", "18e", 0.2834, 0, 0.25], ["Pd", "6b", 0, 0, 0], ["S", "12c", 0, 0, 0.1237]], "relaxed_in": "r²SCAN+rVV10", "starting_structure": "a calculated one from the Alexandria database"}, "values": {"band_gap_eV": 1.18, "gap_type": "indirect", "valence_top_at": "zone-boundary point k = (0, 0.5, 1)", "conduction_bottom_at": "near k = (0, 0.6, 0.34)", "least_direct_gap_eV": 1.21, "least_direct_gap_at": "near k = (0, 0.6, 0.34)", "sizes_of_the_largest_moments_within_atomic_spheres_μB": {"Pd": 0.51, "S": 0.12}}, "ground_state": {"method": "r²SCAN+rVV10", "program": "dft", "energy_above_hull_meV_per_atom": 135, "band_gap_eV": 0.11, "magnetic_order": "ferromagnetic", "kind_of_order_is_decided_in_this_method": false}, "notes_on_the_results": {"notes": ["At their nearest, the two edges' k-points lie 0.24 Å⁻¹ apart.", "Both edges belong to the minority spin.", "HSE06 can hold up moments and open a false gap in a compound of a 4d or 5d metal that is really a metal, as many ruthenates and molybdates are.", "The remaining notes are on the crystal's structure and ground state.", "A distortion to a lower symmetry strains the crystal by up to 1.0% and shifts atoms by up to 0.04 Å, which is averaged out in the structure that is given.", "Calculated moments can open a gap as narrow as this crystal's in one that is really a metal, as r²SCAN's do in TaSe₂, though a real gap may also be wider."]}, "run_times": {"this_property": ["HSE06 single point with band energies, 2 runs (12 atoms, 18 k-points, spin-polarised): 95 s (bands at 7 k-points) and 2.2 min (bands at 9 k-points) on 16 vCPUs (Intel Xeon)."]}}